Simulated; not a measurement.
{"formula": "C3H10I3NO3Pb", "space_group": "C2", "property": "refractive index and optical absorption", "method": {"name": "r²SCAN with spin–orbit coupling, by independent particles, with the shift that would give HSE06's gap without the coupling, and without excitons, local fields or phonons", "program": "dft", "known_error": "In our tests it missed 15 measured gaps of compounds of Tl, Pb or Bi by 0.4 eV on average, mostly too low, and eight refractive indices were 4% too high."}, "notes": ["Each transition is smeared by 0.1 eV, which limits how well an onset is placed.", "Local fields would lower the index and the absorption most for light polarised perpendicular to its layers. In our tests on four layered semiconductors, that index less the one within the layers was 0.2 to 0.6 too high, so a large birefringence may be half the real one, and a small one many times too small or of the wrong sign.", "If this is a halide perovskite, its gap with the coupling is far too narrow: in our tests by 0.5 eV with germanium, and in static cubic cells by 1.1 to 2.1 with tin and 1.5 with lead.", "The remaining notes are on the crystal's structure and ground state.", "The gap in r²SCAN+rVV10 is typically 20 to 30% too narrow, by our tests.", "With spin–orbit coupling a gap in r²SCAN+rVV10 is usually too narrow, so it needn't be nearer the real one than the gap without."], "structure": {"cell": {"a": 22.122, "b": 6.464, "c": 8.934, "beta": 93.22}, "sites": [["N", "4c", 0.1609, -0.0053, 0.0707], ["H", "4c", 0.1063, 0.9527, 0.7261], ["H", "4c", 0.1235, 0.905, 0.086], ["H", "4c", 0.14, 0.1467, 0.6778], ["H", "4c", 0.147, 0.1217, 0.0086], ["H", "4c", 0.1551, 0.134, 0.2813], ["H", "4c", 0.1781, 0.7607, 0.3227], ["H", "4c", 0.1909, 0.9101, 0.0088], ["H", "4c", 0.2017, 0.8848, 0.7072], ["H", "4c", 0.2361, 0.9154, 0.4092], ["H", "4c", 0.2519, 0.2904, 0.7636], ["Pb", "4c", 0.0048, 0.4667, 0.2578], ["C", "4c", 0.1896, 0.0576, 0.2178], ["C", "4c", 0.2147, 0.8686, 0.3018], ["C", "4c", 0.239, 0.212, 0.1889], ["O", "4c", 0.1454, 0.0215, 0.7381], ["O", "4c", 0.2382, 0.7957, 0.6874], ["O", "4c", 0.245, 0.7459, 0.9374], ["I", "4c", 0.0146, 0.9663, 0.2548], ["I", "4c", 0.1014, 0.4905, 1.0033], ["I", "4c", 0.1079, 0.4728, 0.5259]], "relaxed_in": "r²SCAN+rVV10", "starting_structure": "a measured one from the Crystallography Open Database"}, "values": {"refractive_index_at_long_wavelengths": 2.1, "electronic_permittivity": 4.43, "refractive_index_at_589_nm": 2.47, "refractive_index_at_589_nm_by_polarisation": {"nearly perpendicular to the bc plane": 2.17, "at 7° from c": 2.26, "along b": 2.92}, "birefringence_at_long_wavelengths": 0.207, "birefringence_at_589_nm": 0.752, "abbe_number": null, "onset_of_direct_absorption_at_1_per_μm_eV": 2.32, "onset_above_band_gap_eV": 0.06, "onset_of_direct_absorption_at_10_per_μm_eV": 2.36, "direct_absorption_at_589_nm_per_μm": 0, "efficiency_of_an_ideal_solar_cell_0.5_μm_thick_by_direct_absorption_percent": 15.6}, "ground_state": {"method": "r²SCAN+rVV10", "program": "dft", "energy_above_hull_meV_per_atom": 78, "magnetic_order": "none"}, "notes_on_the_results": {"notes": ["Every transition is moved up by 0.30 eV, which without the coupling would make the least direct gap 2.88 eV, as in HSE06. The coupling narrows r²SCAN's least direct gap by 0.56 eV, to 2.02 eV, which the shift makes 2.32 eV. It narrows r²SCAN's band gap by 0.56 eV, and the same change turns the 2.82 eV in HSE06 into 2.26 eV.", "The polarisations' onsets lie close together: their spread, from where one reaches 1 per μm to where all do, is 0.04 eV.", "Up to 9 eV, the mean ε₂, smoothed by 0.1 eV, has peaks of 3.4 at 2.5 eV, 3.8 at 3.7 eV, 3.7 at 5.1 eV and 4.1 at 7.5 eV.", "The mean index doesn't rise from 656 nm to 486, where it is 2.33 and 2.32, so it has no Abbe number.", "Sunlight (AM1.5G) offers 9.7 mA/cm² above the band gap of 2.26 eV, of which a film 500 nm thick on a mirror, with no reflection at its front, absorbs 8.7 by direct transitions. With only the radiative loss of a perfect absorber with that gap, a film's efficiency would be 15.6%.", "Without the coupling, by the same functional and shift, absorption would reach 1 per μm at 2.88 eV, which is 0.06 eV above its band gap of 2.82 eV; the spread between polarisations would be 0.73 eV; the index at 589 nm would be 2.19; the Abbe number would be 6.6; a film's efficiency would be 5.9%."]}, "run_times": {"this_property": ["r²SCAN single point (42 atoms, 16 k-points): 30 s on 4 vCPUs (AMD EPYC).", "r²SCAN single point (42 atoms, 72 k-points): 29 s on 16 vCPUs (AMD EPYC).", "r²SCAN single point with band energies, 3 runs (42 atoms, 16 k-points): from 21 s (bands at 17 k-points) to 37 s (bands at 52 k-points) on 16 vCPUs (AMD EPYC), summing to 94 s.", "HSE06 single point with band energies (42 atoms, 16 k-points, bands at 5 k-points): 62 s on 32 vCPUs (AMD EPYC).", "r²SCAN+SOC single point with band energies (42 atoms, 16 k-points, with a search for the band edges over many further k-points): 39 s on 16 vCPUs (AMD EPYC).", "r²SCAN+SOC single point with independent-particle optics (42 atoms, 36 k-points, 288-point k-mesh for the optics, 266 empty bands): 51 min on 32 vCPUs (AMD EPYC).", "r²SCAN single point with independent-particle optics, 2 runs (42 atoms, 36 k-points, 133 empty bands): 7.5 min (288-point k-mesh for the optics) and 24 min (k·p interpolation between the k-points) on 16 vCPUs (AMD EPYC).", "Together these used 37 vCPU-hours."]}}